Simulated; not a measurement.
{"formula": "Sr2RhZn5", "space_group": "I4mm", "property": "optical response and colour of a metal", "method": {"name": "r²SCAN", "program": "dft", "known_error": "In our tests on 21 metals, its reflectance near 633 nm missed the measured one by 4 percentage points in the median, but by 19 to 28 in copper, TiN and AuAl₂, and in an earlier test by 38 in VN."}, "notes": ["The spectrum is that of independent particles, without local fields or spin–orbit coupling. The free electrons' damping isn't calculated, but taken as 0.1 eV. The transitions between bands are smeared by 0.1 eV, and their lifetimes, which would smooth peaks and dips, are left out.", "A reflectance is a flat surface's at normal incidence, and the colour is that of its mirror reflection in daylight. They and ε are means over polarisations. The film is free-standing and has that mean ε, and the sunlight is AM1.5G. The sphere is far smaller than the wavelength, and a value for a range is a mean over photon energy.", "The lowest plasmon is taken as the first energy at which ε₁ rises through zero with an ε₂ under 2, or under 5 if that zero is sharp. The strongest peak of energy loss can lie far higher. Over 8 eV ε₁ often grazes zero, so the plasmon can be many eV wide, and another zero could have counted. Its energy hasn't been tested against measurement."], "structure": {"cell": {"a": 5.895, "c": 10.737}, "sites": [["Sr", "4b", 0, 0.5, 0], ["Rh", "2a", 0, 0, 0.129], ["Zn", "2a", 0, 0, 0.8873], ["Zn", "8c", 0.2458, 0.2458, 0.746]], "relaxed_in": "r²SCAN", "starting_structure": "a calculated one from the Alexandria database"}, "values": {"unscreened_plasma_energy_of_free_electrons_eV": 3.46, "least_unscreened_plasma_energy_over_polarisations_eV": 2.4, "polarisation_of_plasmon_and_onset": "across c", "lowest_plasmon_eV": 10.67, "interband_onset_eV": null, "reflectance_percent": {"450 nm": 58, "550 nm": 59, "633 nm": 65, "650 nm": 66}, "permittivity_at_633_nm": {"ε1": -9.3, "ε2": 13}, "interband_ε2": {"0.5 eV": 71, "0.75 eV": 43, "1 eV": 32, "1.25 eV": 22, "1.5 eV": 23, "2 eV": 12, "3 eV": 5.9, "5 eV": 3.5}, "plasmonic_quality_−ε1/ε2_at_633_nm": 0.73, "colour_CIELAB": {"L*": 82, "a*": 1, "b*": 2, "C*": 3}, "sunlight_absorbed_by_an_opaque_piece_percent": 35, "daylight_through_a_10_nm_film_percent": 34, "width_of_hyperbolic_range_eV": 0.0, "absorption_of_a_small_sphere_in_water_um2_per_um3": {"400 to 700 nm": 29, "700 to 1350 nm": 5.3}, "mean_interband_ε2_from_800_to_2500_nm": 35}, "ground_state": {"method": "r²SCAN", "program": "dft", "energy_above_hull_meV_per_atom": 99, "magnetic_order": "none"}, "notes_on_the_results": {"notes": ["The free electrons' plasma energy is 3.46 eV (3.9 across c and 2.4 along c). The plasmon is given for light polarised across c, where the crystal conducts best. That polarisation's ε₁ first rises through zero at 6.94 eV, but with an ε₂ of 2.1 that is too damped to count as a plasmon. With such a loss a zero counts only if its width is under a fifth of its energy, and this one's width is 1.58 eV. The lowest zero that is sharp, or has little loss, is the plasmon at 10.67 eV.", "For light polarised across c, the ε₂ of the transitions between bands is already over 1 at 0.3 eV, the lowest energy that is looked at, so no onset is given. A clear window, in which it stays under 1 just above the plasmon, is looked for only where the plasmon lies under 5 eV.", "The absorption of a small sphere of it in water has no strong, clear peak between 0.5 and 5 eV, but rises to 119 μm² per μm³ by 5 eV. The sphere's plasmon needs ε₁ near −3.5 and a small ε₂.", "From 6.95 eV to 7.15 eV, ε₁ is negative for one polarisation and positive for another, and that is the widest of several such stretches. But to count as hyperbolic it has to be larger in size than ε₂ in both, and no such range is 0.05 eV wide. Within that stretch it comes nearest at 7.04 eV, where ε is 0.18 + 2.3i across c and −0.55 + 2.6i along c."]}, "run_times": {"this_property": ["r²SCAN single point with independent-particle optics (8 atoms, 392 k-points, 196-point k-mesh for the optics, 118 bands, k·p interpolation between the k-points): 81 s on 4 vCPUs (Intel Xeon)."]}}